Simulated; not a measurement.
{"formula": "ScIr2", "space_group": "Fd-3m", "property": "surface energy and work function", "of": {"face": "(1 1 0)", "terminations": ["half a plane of Ir, with ScIr at 1.30 Å beneath it as cut", "half a plane of Ir, with ScIr at 1.30 Å beneath it as cut"]}, "method": {"name": "r²SCAN on a slab", "program": "dft", "known_error": "In our r²SCAN tests, work functions were 0.2 eV too low on average and up to 0.7 (37 faces of 16 crystals), and five elements' mean surface energies within 21% of measurement; compounds' are untested."}, "notes": ["The surface stress is rough: in our test on one face of a metal, it went from 0.8 to 1.9 N/m with the mesh and the thickness.", "The cut leaves half of one plane on each side, and a face that ends in a whole plane can have very different values.", "The cut breaks 36.6 Sc–Ir (3.05 Å), 15.7 Ir–Ir (2.60 Å) and 5.2 Sc–Sc (3.19 Å) bonds per nm², for the two new faces together.", "The slab's two sides end in the same planes, but their atoms may lie differently, so its energy and stress are their means, and any pair of numbers has one for each.", "The slab is bare and stoichiometric. A learned potential (PET-OMat) chose its cut and starting positions, from which r²SCAN relaxed it, with its middle held. A reconstruction may have been missed, and no other thickness was tried.", "The values leave out spin–orbit coupling.", "The remaining notes are on the crystal's structure and ground state.", "A real form can lie above another if it is made at high pressure or temperature. DFT can also misrank two forms, as r²SCAN puts rutile above anatase, and hcp Co above bcc."], "caution": "The crystal's structure or ground state is in some doubt; see the notes after the results.", "structure": {"origin_choice": 2, "cell": {"a": 7.359}, "sites": [["Sc", "8a", 0.125, 0.125, 0.125], ["Ir", "16d", 0.5, 0.5, 0.5]], "relaxed_in": "r²SCAN", "starting_structure": "a measured one from the Crystallography Open Database", "slab": {"atoms": 60, "thickness_A": 13.0, "surface_cell": {"a": 5.2, "b": 14.72, "gamma": 90.0}}}, "values": {"mean_surface_energy_J_per_m2": 2.28, "work_function_eV": [4.34, 4.48], "mean_tensile_surface_stress_averaged_over_directions_N_per_m": 2.2, "outer_atoms_move_out_from_slab_middle_A": [{"Ir": -0.17}, {"Ir": -0.2}]}, "ground_state": {"method": "r²SCAN", "program": "dft", "energy_above_hull_meV_per_atom": 37, "magnetic_order": "none"}, "notes_on_the_results": {"notes": ["Another cut of this face gives 2.27 J/m², as the mean of its two sides.", "Another cut of this face gives 2.27 J/m².", "The remaining notes are on the crystal's structure and ground state.", "The crystal lies 37 meV per atom above another structure of this formula, one from OQMD in space group P6_3/mmc."]}, "run_times": {"this_property": ["The learned potential PET-OMat, first guess at the structure, which DFT may not use (6 atoms): 9 s on 4 vCPUs (AMD EPYC).", "The learned potential PET-OMat, screening and relaxations of candidate slabs, 4 runs (at most 112 atoms): from 62 s (1 face) to 4.0 min (7 faces) on 16 vCPUs, summing to 7.9 min.", "r²SCAN relaxation in a fixed cell, 9 runs (cell with vacuum): from 13 s (24 atoms, 49 k-points, 5 steps) to 3.0 min (60 atoms, 21 k-points, 6 steps) on 16 vCPUs, summing to 10 min.", "r²SCAN single point, 11 runs: from 14 s (24 atoms, 121 k-points, cell with vacuum) to 97 s (12 atoms, 1,100 k-points) on 16 vCPUs, summing to 9.2 min.", "r²SCAN single point, 4 runs: from 34 s (6 atoms, 1,936 k-points) to 2.8 min (12 atoms, 1,056 k-points) on 4 vCPUs, summing to 4.9 min.", "r²SCAN single point (48 atoms, 66 k-points, cell with vacuum): 6 s on one H100 GPU.", "Together these used 7.6 vCPU-hours and 6 s of an H100.", "These runs were for 9 cuts of its faces together."]}}